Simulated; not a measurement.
{"formula": "In2Te2S", "space_group": "Imm2", "property": "Pockels effect", "method": {"name": "r²SCAN perturbation theory for χ⁽²⁾, the Raman tensors and the Born charges, and r²SCAN+rVV10 finite displacements for the vibrations at Γ, in a clamped cell at 0 K and at low optical frequency", "program": "The DFT code, with our own scripts for combining those by Veithen, Gonze and Ghosez's formula", "known_error": "In our tests on three crystals whose gaps in r²SCAN are under 1.5 eV, CdSe's r was 0.9 times the measured one, GaAs's 1.4 times, and CuCl's had the wrong sign."}, "notes": ["r is in Voigt's notation, with x, y and z along a, b and c. Symmetry gives the entries that aren't listed, and all change sign in the inverted crystal.", "Each largest value is over all polarisations of the light and directions of the field. The field's sense, which isn't given, is the one that makes r positive, and its parts' signs follow that.", "A field E changes the refractive index n by −n³rE/2.", "The values leave out spin–orbit coupling.", "The remaining notes are on the crystal's structure and ground state.", "The gap in r²SCAN+rVV10 is typically 20 to 30% too narrow, by our tests.", "With spin–orbit coupling a gap in r²SCAN+rVV10 is usually too narrow, so it needn't be nearer the real one than the gap without."], "structure": {"cell": {"a": 4.362, "b": 12.73, "c": 5.889}, "sites": [["In", "4d", 0, 0.1507, 0], ["Te", "4d", 0, 0.3532, 0.1906], ["S", "2a", 0, 0, 0.2505]], "relaxed_in": "r²SCAN+rVV10", "starting_structure": "a calculated one, made by putting other elements into a structure from the Materials Project or the Crystallography Open Database and relaxing it with the learned potential PET-OMat"}, "values": {"largest_r_pm_per_V": 12.4, "largest_n3r_pm_per_V": 257, "largest_n3r_over_the_permittivity_along_the_field_pm_per_V": 17.7, "of_the_largest_r": {"light_polarised": "at θ = 46° from z and φ = 0° from x", "field": "at θ = 70° from z and φ = 0° from x", "electrons_part_pm_per_V": 6.0, "ions_part_pm_per_V": 6.4, "clamped_permittivity_along_the_field": 16.2, "vibrations_that_give_most": [{"frequency_cm-1": 63, "part_pm_per_V": 7.16, "kinetic_energy": "92% on S"}, {"frequency_cm-1": 141, "part_pm_per_V": -1.0, "kinetic_energy": "50% on Te and 49% on In"}]}, "of_the_largest_n3r_over_the_permittivity": {"light_polarised": "at θ = 53° from z and φ = 0° from x", "field": "at θ = 39° from z and φ = 0° from x", "refractive_index": 2.763, "r_pm_per_V": 10.6, "electrons_part_pm_per_V": 6.0, "ions_part_pm_per_V": 4.57, "clamped_permittivity_along_the_field": 12.6, "vibrations_that_give_most": [{"frequency_cm-1": 63, "part_pm_per_V": 4.56, "kinetic_energy": "92% on S"}, {"frequency_cm-1": 306, "part_pm_per_V": 0.75, "kinetic_energy": "75% on S and 24% on In"}]}, "r_pm_per_V": {"r51": 11.7, "r13": 5.8, "r23": -3.39, "r42": -3.15, "r33": 2.37}, "electrons_parts_pm_per_V": {"r51": 5.15, "r13": 4.6, "r23": -3.2, "r42": -3.74, "r33": 2.18}, "ions_parts_pm_per_V": {"r51": 6.55, "r13": 1.2, "r23": -0.19, "r42": 0.58, "r33": 0.19}, "refractive_indices_for_light_polarised": {"along a": 2.821, "along b": 2.88, "along c": 2.665}}, "ground_state": {"method": "r²SCAN+rVV10", "program": "dft", "energy_above_hull_meV_per_atom": 45, "magnetic_order": "none"}, "notes_on_the_results": {"notes": ["The electrons' response keeps r²SCAN's own gap, which is about 1.5 eV on its k-mesh, though a mesh can miss the band edges. The cell is clamped, as above its acoustic resonances, so the part that a piezoelectric strain adds is left out.", "The product n³r is largest for about the same light and field as r."]}, "run_times": {"this_property": ["r²SCAN DFPT Raman tensors and χ⁽²⁾ with their ground state (5 atoms, 72 k-points, 576-point k-mesh for the density and further k-points of its own for the field's response): 4.0 min on 16 vCPUs (AMD EPYC).", "r²SCAN+rVV10 finite-difference Γ-point phonons with their ground state (5 atoms, 144 k-points): 34 s on 16 vCPUs (AMD EPYC).", "r²SCAN DFPT permittivity and Born charges with their ground state (5 atoms, 144 k-points, 576-point k-mesh for the density and further k-points of its own for the field's response): 40 s on 16 vCPUs (AMD EPYC).", "Together these used 83 vCPU-minutes."]}}